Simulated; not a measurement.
{"formula": "Cu2ZnSnS4", "space_group": "I-4", "property": "point defect", "of": {"defect": "Cu vacancy", "site": ["Cu", "2c", 0, 0.5, 0.25]}, "method": {"name": "r²SCAN supercell at one k-point, searched from several starting structures in PBEsol, corrected for its size, and set against HSE06's band edges", "program": "VASP 6.6.1, with our DFT code for the band edges and the permittivity, and pydefect 0.10.1 for the correction", "known_error": "This sort of defect wasn't checked systematically, but donors' levels deeper than 0.1 eV were 0.4 eV from measured ones on average, and anion vacancies' 0.6 eV; formation energies were 0.5 eV off for Schottky and Frenkel pairs, nearly all in halides, and a like calculation of neutral oxygen vacancies was 0.8 eV off."}, "notes": ["The remaining notes are on the crystal's structure and ground state.", "r²SCAN puts Cu's and Ag's filled d levels too high, so such a compound's gap is typically 0.6 to 1.1 eV too narrow, and can close."], "values": {"host_band_gap_eV": 1.31, "stable_charges": [0, -1], "transition_levels": [{"charges": "0/-1", "above_valence_band_eV": 0.06, "below_conduction_band_eV": 1.25, "kind": "shallow acceptor"}], "formation_energy_with_fermi_level_at_valence_band_top_eV": {"0": 1.05, "-1": 1.1}, "formation_energy_with_fermi_level_in_mid_gap_eV": 0.45, "growth_for_these_energies": {"favours_the_defect": "most", "chemical_potentials_from_elements_at_0_K_eV": {"Cu": -0.33}, "in_equilibrium_with": ["solid ZnS from the Materials Project", "solid Cu₃SnS₄ from Alexandria", "solid Sn₂S₃ from the Materials Project"]}, "opposite_growth": {"chemical_potentials_from_elements_at_0_K_eV": {"Cu": 0.0}, "in_equilibrium_with": ["elemental Cu"], "adds_to_formation_energy_eV": 0.33}}, "structure": {"cell": {"a": 5.414, "c": 10.823}, "sites": [["Cu", "2a", 0, 0, 0], ["Cu", "2c", 0, 0.5, 0.25], ["Zn", "2b", 0, 0, 0.5], ["Sn", "2d", 0, 0.5, 0.75], ["S", "8g", 0.2422, 0.2642, 0.3791]], "relaxed_in": "r²SCAN", "starting_structure": "a measured one from the Crystallography Open Database"}, "ground_state": {"method": "r²SCAN", "program": "our DFT code", "energy_above_hull_meV_per_atom": 2, "magnetic_order": "none"}, "notes_on_the_results": {"notes": ["Charges from +1 to −1 were calculated, in a supercell of 48 atoms whose images lie 10.1 Å apart. There, at one mean-value k-point, away from Γ, VASP relaxed seven defect structures with PBEsol, and then, with r²SCAN, the best at each charge that the defect held. A relaxation stops, often at its first step in the second functional, once it is predicted to gain under 4 meV more in the first or 8 meV in the second, and that gain is counted. One that runs out of steps may have up to 50 meV left. The size correction (after Kumagai and Oba) uses a static permittivity of 10.8 to 11.3 by axis, from our DFT code's perturbation theory with r²SCAN. That functional gives this crystal a direct gap of only 0.48 eV, so the permittivity is a rough one, from a coarse k-mesh that avoids the points of high symmetry. Of two sites it is on the one that is lowest at a charge of −1, by 0.02 eV in PBEsol. Its other charges were started only there, and on another site its levels may differ.", "Aligned by the mean electrostatic potential, HSE06's valence-band top lies 0.68 eV below r²SCAN's, and its conduction-band bottom 0.13 eV above r²SCAN's, whose gap is 0.49 eV with the supercell's settings. These values leave out spin–orbit coupling, which hardly changes the ground state's gap. Unless it is said below, a deep level stays put while those edges move, so its depth changes by that edge's shift.", "The level (0/−1) is shallow: no deeper state of its hole was found by a search that began in PBEsol, and a hydrogen-like model with a calculated band mass of 0.5 free-electron masses binds it by roughly 0.057 eV.", "At a charge of −1, its 4 nearest S (at first 2.30 Å away) move by under 0.05 Å on average.", "These energies put the crystal 2 meV per atom above its competing phases of other formulas, which is within the functional's error, so it is taken as level with them, which narrows the chemical potentials' range or fixes them.", "With the Fermi level less than 0.20 eV below the conduction-band bottom its energy is below zero, so it would form until it had pushed the Fermi level back."]}, "run_times": {"this_property": ["Our DFT code, HSE06 single point with band energies (8 atoms, 5×5×5 k-mesh, bands at 1 k-point): 61 s on 16 vCPUs (AMD EPYC).", "Our DFT code, r²SCAN single point with band energies (8 atoms, 128 k-points, bands at 4 k-points): 10 s on 4 vCPUs (AMD EPYC).", "Our DFT code, r²SCAN DFPT permittivity and Born charges with their ground state (8 atoms, 4×4×4 k-mesh): 4.4 min on 4 vCPUs (AMD EPYC).", "Our DFT code, r²SCAN DFPT Γ-point phonons with their ground state (8 atoms, 4×4×4 k-mesh): 4.3 min on 16 vCPUs (AMD EPYC).", "pydefect, finite-size charge corrections, 6 runs: 2 to 3 s each on 4 vCPUs, summing to 15 s.", "Its runs, timed or not, include those on the perfect crystal, and any on an element, but not those behind its hull of competing phases."]}}